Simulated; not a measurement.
{"formula": "Sr3In8Sn3", "space_group": "Immm", "property": "relaxed structure and formation energy", "method": {"name": "r²SCAN", "program": "dft", "known_error": "On alloys and other crystals with few anions or none in our tests, it missed measured formation enthalpies by 0.05 eV per atom and volumes by 1.5% on average. Its competing phases and elements may have used any of our builds. Put on one zero, their energies agreed within 0.13 meV per atom in nine of ten, but about one magnetic run in fifty ended in another state."}, "notes": ["A learned potential took the relaxation's first steps, and DFT finished it. No distortion of lower symmetry was looked for, except any that an order of spins or orbitals brings, so the crystal may be unstable against one.", "The values with spin–orbit coupling rest on a further run, with no atom moved. All the others leave it out.", "The hull is built from a list of measured and predicted phases of these elements, in the same method. Most of those were relaxed by a learned potential and then loosely by DFT, which in a few left the potential's cell as it was.", "The states at the Fermi level are averaged over about 0.1 eV.", "A label such as Sr1 counts that element's sites, in the structure's order.", "The formation energy is relative to fcc Sr (ferromagnetic in r²SCAN, unlike the real metal; the moments lower that metal by about 8 meV per Sr atom), tetragonal In and grey Sn.", "Our list of phases has no other structure of this formula, so none was compared.", "r²SCAN puts grey tin, the reference for Sn, about 0.1 eV per atom too far below white tin, the metal (against the real difference in Mehl et al., arXiv:2010.07168). So a metal's formation energy can be about 0.1 eV too high for each Sn atom, as our fit to measured intermetallics also finds, with a wide scatter. That changes its energy above the hull only where elemental Sn is a competing phase."], "values": {"formation_energy_eV_per_atom": -0.382, "energy_above_hull_meV_per_atom": 42, "cohesive_energy_eV_per_atom": 2.84, "band_gap_eV": 0.0, "states_at_fermi_level_per_eV_per_atom": 0.34, "unenhanced_sommerfeld_coefficient_mJ_per_K2_per_mol_of_atoms": 0.81, "density_g_per_cm3": 6.29, "volume_Å3_per_atom": 28.99, "magnetic_order": "none", "formation_energy_with_spin_orbit_eV_per_atom": -0.385, "band_gap_with_spin_orbit_eV": 0.0, "states_at_fermi_level_with_spin_orbit_per_eV_per_atom": 0.33, "dimensions_of_bonding": 3, "is_polar": false, "nearest_neighbours_Å": {"In–In": 2.85, "In–Sn": 3.01, "Sr–Sn": 3.54, "Sr–In": 3.62}, "neighbours": {"Sr1": "12 In (8 at 3.69 and 4 at 3.75 Å) and 4 Sn at 4.14 Å", "Sr2": "4 Sn (2 at 3.54 and 2 at 3.63 Å) and 10 In (4 at 3.62, 4 at 3.63 and 2 at 3.92 Å)", "In1": "3 In at 2.98 Å, 3 Sn (2 at 3.28 and 1 at 3.36 Å) and 4 Sr (2 at 3.62, 1 at 3.75 and 1 at 3.92 Å) [2 more In at 3.87 Å]", "In2": "4 In (1 at 2.85 and 3 at 2.98 Å), 1 Sn at 3.01 Å and 4 Sr (2 at 3.63 and 2 at 3.69 Å)", "Sn1": "4 In at 3.36 Å, 4 Sn at 3.41 Å and 4 Sr at 3.63 Å [cuboctahedron]", "Sn2": "6 In (2 at 3.01 and 4 at 3.28 Å), 2 Sn at 3.41 Å and 4 Sr (2 at 3.54 and 2 at 4.14 Å)"}, "lowest_mixture_of_other_formulas": [{"formula": "SrIn4", "space_group": "I4/mmm", "share_of_atoms": 0.595, "formation_energy_eV_per_atom": -0.407, "structure_is_from": "the Materials Project"}, {"formula": "SrInSn", "space_group": "P6_3/mmc", "share_of_atoms": 0.286, "formation_energy_eV_per_atom": -0.633, "structure_is_by_analogy": true}, {"formula": "Sn", "share_of_atoms": 0.119}], "energy_above_that_mixture_meV_per_atom": 42}, "structure": {"cell": {"a": 4.951, "b": 11.345, "c": 14.449}, "sites": [["Sr", "2a", 0, 0, 0], ["Sr", "4i", 0, 0, 0.3164], ["In", "8l", 0, 0.2715, 0.1482], ["In", "8l", 0, 0.3744, 0.3383], ["Sn", "2d", 0.5, 0, 0.5], ["Sn", "4h", 0, 0.207, 0.5]], "relaxed_in": "r²SCAN", "before_relaxation": {"source": "a calculated one from the Alexandria database", "space_group": "Immm", "cell": {"a": 5.059, "b": 11.327, "c": 14.474}, "sites": [["Sr", "2a", 0, 0, 0], ["Sr", "4i", 0, 0, 0.3112], ["In", "8l", 0, 0.2742, 0.1466], ["In", "8l", 0, 0.3725, 0.3399], ["Sn", "2d", 0.5, 0, 0.5], ["Sn", "4h", 0, 0.1988, 0.5]]}}, "notes_on_the_results": {"notes": ["The relaxed crystal is itself among the listed phases, one from Alexandria.", "No moments survive from a start with parallel spins."]}, "run_times": {"relaxation_and_ground_state": ["The learned potential PET-MAD, first guess at the structure, which DFT may not use (14 atoms): 12 s on 4 vCPUs (Intel Xeon).", "r²SCAN single point, 2 runs (14 atoms): 15 s (96 k-points, light settings) and 23 s (24 k-points, spin-polarised) on 4 vCPUs (AMD EPYC).", "r²SCAN single point, 2 runs (14 atoms): 11 s (96 k-points, spin-polarised, light settings) and 13 s (288 k-points) on 16 vCPUs (AMD EPYC).", "r²SCAN relaxation, 2 runs (14 atoms, 6 steps): 18 s (96 k-points) and 31 s (288 k-points) on 16 vCPUs (AMD EPYC).", "r²SCAN single point with band energies (14 atoms, 135 k-points, bands at 114 k-points): 25 s on 16 vCPUs (AMD EPYC).", "r²SCAN single point with density of states (14 atoms, 60 k-points, 480-point k-mesh for the density of states): 14 s on 16 vCPUs (AMD EPYC).", "r²SCAN+SOC single point with density of states (14 atoms, 60 k-points, 480-point k-mesh for the density of states): 67 s on 16 vCPUs (AMD EPYC).", "Together these used 51 vCPU-minutes."]}}